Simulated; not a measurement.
{"material": "amorphous Bi₆₃Al₂₄Zn₁₃ oxide", "nominal_atomic_percent": {"Al": 9.86, "Bi": 25.87, "O": 58.93, "Zn": 5.34}, "how_its_cells_were_made": "The learned potential PET-MAD-S 1.6 cooled 6 melts of about 101 atoms (starting temperature 3800 to 4200 K) at 83 to 93 K/ps, with its pressure corrected to DFT's, to 45% of their starting temperature, and then to 300 K in a few ps. VASP, in r²SCAN+rVV10 without spin, then relaxed each glass's atoms and volume at 0 K. Springs kept the hot anions from pairing. So fast a quench leaves more disorder than a real glass has, and the composition may really crystallise or unmix.", "cell": "Number 1 of 6. One cell's values scatter about the glass's.", "atoms_in_the_cell": {"Al": 10, "Bi": 26, "O": 59, "Zn": 5}, "structure": {"method": "A learned potential's quench, last relaxed in r²SCAN+rVV10 by our DFT code.", "cubic_cell_side_angstrom": 11.684, "positions_angstrom": {"Al": [[9.6, 0.72, 7.2], [4.94, 6.03, 3.28], [4.85, 7.75, 5.49], [7.5, 7.5, 4.12], [5.77, 6.49, 8.12], [5.86, 10.46, 4.24], [10.77, 6.86, 7.25], [4.42, 6.04, 10.7], [6.34, 7.4, 0.72], [5.44, 2.97, 3.0]], "Bi": [[7.86, 3.51, 8.64], [8.07, 4.52, 0.8], [10.1, 7.65, 2.05], [0.81, 1.63, 7.61], [2.5, 7.93, 7.99], [11.57, 5.09, 9.86], [4.07, 0.35, 1.84], [1.37, 6.41, 4.54], [9.48, 1.36, 3.21], [1.39, 1.78, 3.78], [5.88, 1.8, 11.05], [7.06, 1.6, 5.46], [8.73, 8.91, 6.34], [10.46, 3.93, 6.09], [8.17, 7.04, 9.84], [0.29, 10.9, 1.44], [3.96, 1.36, 6.04], [2.41, 11.17, 10.04], [0.7, 10.07, 5.73], [9.98, 1.64, 11.23], [11.39, 4.22, 1.84], [3.65, 8.67, 1.28], [7.97, 10.21, 0.58], [11.16, 9.39, 9.09], [7.42, 10.9, 8.91], [3.46, 3.5, 9.22]], "O": [[11.32, 5.92, 5.8], [3.71, 9.69, 9.15], [4.4, 4.41, 3.04], [7.78, 2.71, 11.3], [10.79, 8.62, 6.28], [5.83, 3.11, 9.35], [10.44, 2.13, 7.98], [3.29, 10.58, 0.2], [6.62, 6.02, 3.81], [3.91, 0.55, 8.0], [11.4, 0.39, 3.3], [4.4, 1.65, 3.63], [9.17, 1.34, 5.53], [7.25, 11.5, 4.08], [8.03, 7.62, 0.93], [4.1, 8.71, 6.71], [8.32, 6.92, 5.59], [9.22, 5.11, 10.84], [0.7, 3.0, 6.04], [11.52, 3.33, 11.23], [5.56, 6.43, 6.4], [0.33, 7.6, 3.2], [9.7, 2.91, 1.34], [6.3, 8.03, 8.89], [3.63, 7.56, 11.1], [6.19, 8.7, 4.65], [3.86, 7.01, 4.26], [7.24, 5.6, 8.48], [10.98, 3.08, 3.63], [11.27, 0.04, 6.7], [3.52, 4.61, 11.14], [6.14, 6.15, 11.18], [0.38, 0.8, 0.11], [9.73, 11.61, 1.08], [1.3, 3.87, 8.9], [9.27, 10.73, 7.9], [8.66, 9.55, 10.39], [0.79, 9.79, 10.71], [4.33, 5.92, 8.94], [9.28, 7.69, 8.01], [1.88, 3.03, 1.74], [4.81, 10.31, 2.8], [5.08, 7.0, 1.83], [1.34, 9.85, 7.79], [0.2, 7.37, 8.58], [5.4, 2.9, 1.22], [2.11, 0.05, 2.52], [7.45, 0.1, 10.85], [2.07, 0.52, 5.65], [7.91, 1.13, 7.97], [5.71, 9.02, 0.27], [7.04, 2.85, 3.71], [3.13, 1.93, 10.65], [10.4, 5.15, 8.04], [9.7, 5.6, 2.24], [1.66, 7.87, 5.97], [4.98, 11.19, 5.64], [8.8, 8.45, 3.46], [7.53, 3.67, 6.5]], "Zn": [[7.11, 5.34, 5.73], [5.01, 8.77, 10.14], [3.59, 3.83, 1.25], [1.53, 2.36, 11.6], [4.35, 10.46, 7.41]]}}, "density": {"method": "The volume that VASP's r²SCAN+rVV10 gave after the learned potential's quench.", "known_error": "It was 4% from the measured density (root mean square) in 45 oxide glasses and dense films.", "g_per_cm3": 7.26}, "thermal_conductivity": {"method": "Calculated by the harmonic theory of Allen and Feldman, in r²SCAN+rVV10 without spin, by our plane-wave PAW DFT code. That relaxed the cell's atoms again at its volume, to 0.003 eV/Å, and found its force constants by perturbation theory, at 500 eV and Γ. They were interpolated to 4×4×4 wavevectors, with the long-ranged forces of the Born charges. A mode's diffusivity sums its couplings to the others by the heat flux, and we gave that sum's delta function a Gaussian's standard deviation of 0.91 meV, which is four spacings of the lower half of the modes. The modes have Bose–Einstein statistics, and the structure is frozen at every temperature. Anharmonicity, the long free paths of sound waves, any electrons' heat and a film's interfaces are left out.", "known_error": "It usually reads low, and it failed its check on films. For about 55 bulk oxide glasses at room temperature, it gave a median 0.8 of the measured value, and 0.65 to 1.1 for eight in ten. About a quarter of those were measured as diffusivities, which we multiplied by our own heat capacities. For 19 oxide and nitride films the median was 0.8 too, but that range was 0.5 to 1.6, and it predicted the changes between one laboratory's films no better than assuming none. In–Zn and In–Ga–Zn oxides read 0.45 to 0.75, and no oxide of Hf or Zr could be checked. Other temperatures are nearly unchecked, and the cold values can be much lower still, as Si₃N₄'s was at 100 K.", "cautions": ["Some of these results are doubtful; see the notes after them."], "at_300_k_w_per_m_k": 0.532, "along_x_y_and_z_at_300_k_w_per_m_k": [0.514, 0.522, 0.56], "by_temperature_w_per_m_k": {"100 K": 0.296, "150 K": 0.388, "200 K": 0.455, "250 K": 0.501, "300 K": 0.532, "400 K": 0.571, "500 K": 0.592, "600 K": 0.604}, "notes_on_the_results": {"cautions": ["In this cell, some interpolated modes away from Γ are imaginary, and are left out."]}}, "dielectric_response": {"method": "Perturbation theory in r²SCAN+rVV10 by our DFT code, on a shifted 2×2×2 mesh, with the ions' part from the harmonic modes at Γ. One soft mode can dominate that part in a cell.", "known_error": "These weren't themselves checked against measurements. In 356 oxide cells both constants were a median 2% above those of a method in VASP, whose static constant erred by about 25% against measured oxides. That one was 1.6 to 1.8 times too high for five of nine films with much La or Zr, and only 0.4 to 0.6 of the four highest measured constants, those of Nb₂O₅, SrTa₂O₆, LaLuO₃ and a bismuth borate.", "electronic_dielectric_constant": 4.66, "static_dielectric_constant": 28.3, "mean_born_charges_e": {"Al": 2.81, "Bi": 3.89, "O": -2.37, "Zn": 2.09}}, "run_times": ["r²SCAN+rVV10 relaxation, perturbation theory with a field and Allen–Feldman sums in our DFT code (100 atoms): 790 s on 16 vCPUs (AMD EPYC)."]}